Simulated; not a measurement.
{"material": "amorphous La₀.₆Ta₀.₄O₁.₉ on GaN", "family": "amorphous insulators on GaN and silicon carbide", "design": {"channel": "GaN", "host": "La", "guest": "Ta", "share": 0.4, "nitrogen": 0}, "what": "one periodic stack of amorphous La₀.₆Ta₀.₄O₁.₉ and GaN(0001), with two interfaces", "formula": "Ga120La20Ta14H18N120O74", "method": "Quenched from the melt with the learned potential PET-MAD, and partly relaxed in r²SCAN with the channel's inner planes held. The barriers use this stack's line-up, HSE06 edges for the channel, and dielectric-dependent PBE0 edges for the vibrating glass. The channel is two mirrored halves, whose backs are capped with hydrogen and face each other across a gap.", "check_against_measurements": {"summary": "Barriers for holes were compared with 18 photoemission values from three groups, mostly of simple oxides on GaN. A change of insulator within one group's values was 0.63 eV off, against 1.03 eV for predicting no change, but among the metal oxides alone it was hardly better than predicting no change. Barriers for electrons failed the same check (1.6 eV off, no better than no change), and oxynitrides, the interface's own dipole and the other properties are unchecked.", "properties": {"barrier for holes": {"bar": "missed, with an error in a change of 0.63 eV, where 0.5 was allowed and predicting no change gives 1.03", "least_change_taken_as_resolved": "0.65 eV"}}, "failed": {"barrier for electrons": "an error in a change of 1.63 eV, against a bar of 0.50 and 1.60 for predicting no change"}}, "known_limit": "Against 12 measured cases on GaN and SiC, ten of this method's conduction edges were within about 0.8 eV, as often high as low. MgO's was about 3 eV too low, and that of an oxide of Al and Ti 1.5 eV too high. So a change in the barrier for electrons between insulators was no better than predicting none.", "caveats": ["By our own rule, a cell is partly crystallised if its cations' strongest Bragg peak is over half a perfect crystal's. Glassy ones have 0.15 to 0.4 of it, and some lie between.", "The hybrid's gaps of these glasses can miss those of real films by about 2 eV either way. Silica's is 9.9 eV against a measured 8.9 (Afanas'ev and Stesmans, 2000), and MgO's barriers on GaN are 2.3 eV for holes and 0.1 for electrons, against a measured 1.2 and 2.8 (Supardan and colleagues, 2019)."], "against_photoemission": "This very pair wasn't compared. In the check's La₂O₃ on GaN, the barrier for holes is 0.97 eV below one group's measured value. This design may miss by another amount.", "quench_ps": 13.8, "partly_crystallised": false, "strongest_bragg_peak_of_the_cations": 0.443, "barriers_ev": {"electrons": 1.665, "holes": 1.055}, "r2scan_gap_at_one_k_point_ev": 2.325, "largest_force_left_ev_angstrom": 0.056, "structure_from_learned_potential": {"lattice_angstrom": [[9.567, 5.524, 0.0], [-9.567, 5.524, 0.0], [0.0, 0.0, 46.725]], "sites_fractional": [["Ga", 0.9946, 0.4964, 0.6003], ["Ga", 0.17, 0.8374, 0.6044], ["Ga", 0.9996, 0.9992, 0.6001], ["Ga", 0.163, 0.3308, 0.6007], ["Ga", 0.3322, 0.6664, 0.5936], ["Ga", 0.3291, 0.1661, 0.5999], ["Ga", 0.5025, 0.4985, 0.601], ["Ga", 0.6692, 0.8306, 0.5993], ["Ga", 0.5007, 0.9999, 0.6021], ["Ga", 0.6631, 0.3326, 0.5999], ["Ga", 0.8376, 0.6693, 0.5984], ["Ga", 0.8318, 0.166, 0.5988], ["N", 0.1639, 0.666, 0.5878], ["N", 0.3342, 0.9987, 0.5875], ["N", 0.1632, 0.1669, 0.5859], ["N", 0.3337, 0.4984, 0.588], ["N", 0.5013, 0.8328, 0.5869], ["N", 0.4979, 0.333, 0.5866], ["N", 0.6667, 0.6641, 0.5858], ["N", 0.8322, 0.9991, 0.5864], ["N", 0.6641, 0.1656, 0.5864], ["N", 0.8306, 0.499, 0.5861], ["N", 0.0057, 0.8361, 0.5869], ["N", 0.9996, 0.3337, 0.5863], ["Ga", 0.1642, 0.6672, 0.5448], ["Ga", 0.3332, 0.9994, 0.5457], ["Ga", 0.1662, 0.1664, 0.5447], ["Ga", 0.3335, 0.4978, 0.5445], ["Ga", 0.502, 0.8355, 0.5443], ["Ga", 0.4998, 0.333, 0.5449], ["Ga", 0.6666, 0.666, 0.5445], ["Ga", 0.8339, 0.0002, 0.5446], ["Ga", 0.6659, 0.1665, 0.5449], ["Ga", 0.8325, 0.4995, 0.5446], ["Ga", 0.0017, 0.8344, 0.5451], ["Ga", 0.0001, 0.3334, 0.5447], ["N", 0.0, 0.5, 0.5312], ["N", 0.1667, 0.8333, 0.5312], ["N", 0.0, 0.0, 0.5312], ["N", 0.1667, 0.3333, 0.5312], ["N", 0.3333, 0.6667, 0.5312], ["N", 0.3333, 0.1667, 0.5312], ["N", 0.5, 0.5, 0.5312], ["N", 0.6667, 0.8333, 0.5312], ["N", 0.5, 0.0, 0.5312], ["N", 0.6667, 0.3333, 0.5312], ["N", 0.8333, 0.6667, 0.5312], ["N", 0.8333, 0.1667, 0.5312], ["Ga", 0.0, 0.5, 0.4893], ["Ga", 0.1667, 0.8333, 0.4893], ["Ga", 0.0, 0.0, 0.4893], ["Ga", 0.1667, 0.3333, 0.4893], ["Ga", 0.3333, 0.6667, 0.4893], ["Ga", 0.3333, 0.1667, 0.4893], ["Ga", 0.5, 0.5, 0.4893], ["Ga", 0.6667, 0.8333, 0.4893], ["Ga", 0.5, 0.0, 0.4893], ["Ga", 0.6667, 0.3333, 0.4893], ["Ga", 0.8333, 0.6667, 0.4893], ["Ga", 0.8333, 0.1667, 0.4893], ["N", 0.1667, 0.6667, 0.4756], ["N", 0.3333, 1.0, 0.4756], ["N", 0.1667, 0.1667, 0.4756], ["N", 0.3333, 0.5, 0.4756], ["N", 0.5, 0.8333, 0.4756], ["N", 0.5, 0.3333, 0.4756], ["N", 0.6667, 0.6667, 0.4756], ["N", 0.8333, 1.0, 0.4756], ["N", 0.6667, 0.1667, 0.4756], ["N", 0.8333, 0.5, 0.4756], ["N", 0.0, 0.8333, 0.4756], ["N", 1.0, 0.3333, 0.4756], ["Ga", 0.1667, 0.6667, 0.4337], ["Ga", 0.3333, 1.0, 0.4337], ["Ga", 0.1667, 0.1667, 0.4337], ["Ga", 0.3333, 0.5, 0.4337], ["Ga", 0.5, 0.8333, 0.4337], ["Ga", 0.5, 0.3333, 0.4337], ["Ga", 0.6667, 0.6667, 0.4337], ["Ga", 0.8333, 1.0, 0.4337], ["Ga", 0.6667, 0.1667, 0.4337], ["Ga", 0.8333, 0.5, 0.4337], ["Ga", 0.0, 0.8333, 0.4337], ["Ga", 1.0, 0.3333, 0.4337], ["N", 0.0, 0.5, 0.42], ["N", 0.1667, 0.8333, 0.42], ["N", 0.0, 0.0, 0.42], ["N", 0.1667, 0.3333, 0.42], ["N", 0.3333, 0.6667, 0.42], ["N", 0.3333, 0.1667, 0.42], ["N", 0.5, 0.5, 0.42], ["N", 0.6667, 0.8333, 0.42], ["N", 0.5, 0.0, 0.42], ["N", 0.6667, 0.3333, 0.42], ["N", 0.8333, 0.6667, 0.42], ["N", 0.8333, 0.1667, 0.42], ["Ga", 0.0, 0.5, 0.3781], ["Ga", 0.1667, 0.8333, 0.3781], ["Ga", 0.0, 0.0, 0.3781], ["Ga", 0.1667, 0.3333, 0.3781], ["Ga", 0.3333, 0.6667, 0.3781], ["Ga", 0.3333, 0.1667, 0.3781], ["Ga", 0.5, 0.5, 0.3781], ["Ga", 0.6667, 0.8333, 0.3781], ["Ga", 0.5, 0.0, 0.3781], ["Ga", 0.6667, 0.3333, 0.3781], ["Ga", 0.8333, 0.6667, 0.3781], ["Ga", 0.8333, 0.1667, 0.3781], ["N", 0.1667, 0.6667, 0.3644], ["N", 0.3333, 1.0, 0.3644], ["N", 0.1667, 0.1667, 0.3644], ["N", 0.3333, 0.5, 0.3644], ["N", 0.5, 0.8333, 0.3644], ["N", 0.5, 0.3333, 0.3644], ["N", 0.6667, 0.6667, 0.3644], ["N", 0.8333, 1.0, 0.3644], ["N", 0.6667, 0.1667, 0.3644], ["N", 0.8333, 0.5, 0.3644], ["N", 0.0, 0.8333, 0.3644], ["N", 1.0, 0.3333, 0.3644], ["H", 0.3333, 1.0, 0.3426], ["H", 0.1667, 0.1667, 0.3426], ["H", 0.3333, 0.5, 0.3426], ["H", 0.5, 0.8333, 0.3426], ["H", 0.6667, 0.6667, 0.3426], ["H", 0.6667, 0.1667, 0.3426], ["H", 0.8333, 0.5, 0.3426], ["H", 0.0, 0.8333, 0.3426], ["H", 1.0, 0.3333, 0.3426], ["Ga", 0.9997, 0.5032, 0.0032], ["Ga", 0.1669, 0.834, 0.0003], ["Ga", 0.002, 0.9973, 0.9983], ["Ga", 0.1652, 0.3391, 0.9996], ["Ga", 0.3378, 0.667, 0.0044], ["Ga", 0.3341, 0.1648, 0.9979], ["Ga", 0.4922, 0.4924, 0.0007], ["Ga", 0.6645, 0.829, 0.0001], ["Ga", 0.4983, 0.9934, 0.9985], ["Ga", 0.6643, 0.337, 0.999], ["Ga", 0.8341, 0.6675, 0.0045], ["Ga", 0.8309, 0.1688, 0.9998], ["N", 0.1691, 0.6695, 0.0146], ["N", 0.3343, 0.9994, 0.0129], ["N", 0.1661, 0.1694, 0.0112], ["N", 0.3301, 0.4964, 0.0154], ["N", 0.5037, 0.8341, 0.0151], ["N", 0.4965, 0.3288, 0.014], ["N", 0.6613, 0.662, 0.014], ["N", 0.8339, 0.9994, 0.0118], ["N", 0.6623, 0.1661, 0.0123], ["N", 0.8325, 0.499, 0.0151], ["N", 0.0031, 0.8364, 0.0151], ["N", 0.9982, 0.3338, 0.0139], ["Ga", 0.167, 0.6679, 0.0563], ["Ga", 0.3341, 0.0005, 0.0549], ["Ga", 0.1671, 0.1671, 0.0544], ["Ga", 0.3329, 0.4986, 0.0565], ["Ga", 0.5014, 0.8347, 0.0563], ["Ga", 0.4995, 0.3322, 0.0554], ["Ga", 0.6649, 0.666, 0.0559], ["Ga", 0.8339, 0.9999, 0.0548], ["Ga", 0.6656, 0.1666, 0.0547], ["Ga", 0.8325, 0.4989, 0.0565], ["Ga", 0.0015, 0.8349, 0.0563], ["Ga", 0.0001, 0.3328, 0.0559], ["N", 0.0, 0.5, 0.0693], ["N", 0.1667, 0.8333, 0.0693], ["N", 0.0, 0.0, 0.0693], ["N", 0.1667, 0.3333, 0.0693], ["N", 0.3333, 0.6667, 0.0693], ["N", 0.3333, 0.1667, 0.0693], ["N", 0.5, 0.5, 0.0693], ["N", 0.6667, 0.8333, 0.0693], ["N", 0.5, 0.0, 0.0693], ["N", 0.6667, 0.3333, 0.0693], ["N", 0.8333, 0.6667, 0.0693], ["N", 0.8333, 0.1667, 0.0693], ["Ga", 0.0, 0.5, 0.1112], ["Ga", 0.1667, 0.8333, 0.1112], ["Ga", 0.0, 0.0, 0.1112], ["Ga", 0.1667, 0.3333, 0.1112], ["Ga", 0.3333, 0.6667, 0.1112], ["Ga", 0.3333, 0.1667, 0.1112], ["Ga", 0.5, 0.5, 0.1112], ["Ga", 0.6667, 0.8333, 0.1112], ["Ga", 0.5, 0.0, 0.1112], ["Ga", 0.6667, 0.3333, 0.1112], ["Ga", 0.8333, 0.6667, 0.1112], ["Ga", 0.8333, 0.1667, 0.1112], ["N", 0.1667, 0.6667, 0.1249], ["N", 0.3333, 1.0, 0.1249], ["N", 0.1667, 0.1667, 0.1249], ["N", 0.3333, 0.5, 0.1249], ["N", 0.5, 0.8333, 0.1249], ["N", 0.5, 0.3333, 0.1249], ["N", 0.6667, 0.6667, 0.1249], ["N", 0.8333, 1.0, 0.1249], ["N", 0.6667, 0.1667, 0.1249], ["N", 0.8333, 0.5, 0.1249], ["N", 0.0, 0.8333, 0.1249], ["N", 1.0, 0.3333, 0.1249], ["Ga", 0.1667, 0.6667, 0.1668], ["Ga", 0.3333, 1.0, 0.1668], ["Ga", 0.1667, 0.1667, 0.1668], ["Ga", 0.3333, 0.5, 0.1668], ["Ga", 0.5, 0.8333, 0.1668], ["Ga", 0.5, 0.3333, 0.1668], ["Ga", 0.6667, 0.6667, 0.1668], ["Ga", 0.8333, 1.0, 0.1668], ["Ga", 0.6667, 0.1667, 0.1668], ["Ga", 0.8333, 0.5, 0.1668], ["Ga", 0.0, 0.8333, 0.1668], ["Ga", 1.0, 0.3333, 0.1668], ["N", 0.0, 0.5, 0.1805], ["N", 0.1667, 0.8333, 0.1805], ["N", 0.0, 0.0, 0.1805], ["N", 0.1667, 0.3333, 0.1805], ["N", 0.3333, 0.6667, 0.1805], ["N", 0.3333, 0.1667, 0.1805], ["N", 0.5, 0.5, 0.1805], ["N", 0.6667, 0.8333, 0.1805], ["N", 0.5, 0.0, 0.1805], ["N", 0.6667, 0.3333, 0.1805], ["N", 0.8333, 0.6667, 0.1805], ["N", 0.8333, 0.1667, 0.1805], ["Ga", 0.0, 0.5, 0.2223], ["Ga", 0.1667, 0.8333, 0.2223], ["Ga", 0.0, 0.0, 0.2223], ["Ga", 0.1667, 0.3333, 0.2223], ["Ga", 0.3333, 0.6667, 0.2223], ["Ga", 0.3333, 0.1667, 0.2223], ["Ga", 0.5, 0.5, 0.2223], ["Ga", 0.6667, 0.8333, 0.2223], ["Ga", 0.5, 0.0, 0.2223], ["Ga", 0.6667, 0.3333, 0.2223], ["Ga", 0.8333, 0.6667, 0.2223], ["Ga", 0.8333, 0.1667, 0.2223], ["N", 0.1667, 0.6667, 0.236], ["N", 0.3333, 1.0, 0.236], ["N", 0.1667, 0.1667, 0.236], ["N", 0.3333, 0.5, 0.236], ["N", 0.5, 0.8333, 0.236], ["N", 0.5, 0.3333, 0.236], ["N", 0.6667, 0.6667, 0.236], ["N", 0.8333, 1.0, 0.236], ["N", 0.6667, 0.1667, 0.236], ["N", 0.8333, 0.5, 0.236], ["N", 0.0, 0.8333, 0.236], ["N", 1.0, 0.3333, 0.236], ["H", 0.3333, 1.0, 0.2579], ["H", 0.1667, 0.1667, 0.2579], ["H", 0.3333, 0.5, 0.2579], ["H", 0.5, 0.8333, 0.2579], ["H", 0.6667, 0.6667, 0.2579], ["H", 0.6667, 0.1667, 0.2579], ["H", 0.8333, 0.5, 0.2579], ["H", 0.0, 0.8333, 0.2579], ["H", 1.0, 0.3333, 0.2579], ["O", 0.0777, 0.4563, 0.9082], ["O", 0.7471, 0.0216, 0.7452], ["O", 0.8467, 0.6919, 0.9657], ["O", 0.0397, 0.6248, 0.8046], ["O", 0.3869, 0.1713, 0.84], ["O", 0.4435, 0.9837, 0.7498], ["O", 0.1502, 0.8329, 0.9603], ["Ta", 0.8986, 0.9974, 0.7589], ["La", 0.5752, 0.9213, 0.7822], ["O", 0.5345, 0.6838, 0.7599], ["Ta", 0.0581, 0.3087, 0.8735], ["Ta", 0.3169, 0.9573, 0.842], ["La", 0.2342, 0.5835, 0.8248], ["O", 0.8528, 0.8253, 0.9143], ["O", 0.1363, 0.9466, 0.8348], ["O", 0.3281, 0.4344, 0.7989], ["O", 0.2012, 0.1607, 0.6891], ["O", 0.7778, 0.8536, 0.7853], ["O", 0.8467, 0.6881, 0.6379], ["O", 0.1761, 0.8298, 0.6433], ["O", 0.2595, 0.7179, 0.7671], ["La", 0.7216, 0.6682, 0.731], ["O", 0.4906, 0.6964, 0.8188], ["Ta", 0.5131, 0.5755, 0.7918], ["O", 0.3485, 0.6507, 0.965], ["O", 0.8575, 0.2061, 0.8906], ["O", 0.9927, 0.0105, 0.6397], ["Ta", 0.9892, 0.8024, 0.9378], ["La", 0.8691, 0.2556, 0.7272], ["O", 0.4578, 0.2277, 0.7184], ["La", 0.1931, 0.0847, 0.7336], ["O", 0.5109, 0.6531, 0.9118], ["O", 0.239, 0.9271, 0.7084], ["O", 0.6477, 0.8145, 0.9598], ["O", 0.4287, 0.8229, 0.7009], ["O", 0.53, 0.5153, 0.6407], ["O", 0.329, 0.1513, 0.9584], ["La", 0.3569, 0.9974, 0.9261], ["O", 0.5084, 0.9891, 0.6411], ["La", 0.9992, 0.9658, 0.8734], ["La", 0.8115, 0.3403, 0.9296], ["O", 0.3113, 0.1676, 0.638], ["O", 0.5679, 0.4575, 0.7617], ["O", 0.2441, 0.4421, 0.8639], ["O", 0.6847, 0.2651, 0.7645], ["O", 0.422, 0.9484, 0.8137], ["O", 0.0567, 0.0039, 0.7825], ["O", 0.6604, 0.5845, 0.8144], ["Ta", 0.8027, 0.3093, 0.6595], ["O", 0.6781, 0.813, 0.6384], ["O", 0.0766, 0.1878, 0.9032], ["La", 0.2163, 0.1899, 0.8127], ["O", 0.4655, 0.4656, 0.9619], ["O", 0.9366, 0.1531, 0.6877], ["O", 0.3566, 0.1771, 0.7748], ["La", 0.8443, 0.0293, 0.9308], ["O", 0.0017, 0.9768, 0.9581], ["La", 0.8131, 0.3333, 0.8103], ["Ta", 0.0759, 0.1662, 0.6633], ["O", 0.9601, 0.4796, 0.6391], ["O", 0.0326, 0.1859, 0.7498], ["O", 0.9052, 0.6079, 0.9193], ["O", 0.927, 0.9034, 0.7294], ["Ta", 0.1742, 0.5468, 0.9422], ["O", 0.0384, 0.1747, 0.8456], ["O", 0.1493, 0.3255, 0.6402], ["Ta", 0.4926, 0.7853, 0.9344], ["O", 0.1668, 0.3811, 0.9588], ["O", 0.6688, 0.2802, 0.8508], ["O", 0.0235, 0.527, 0.9629], ["O", 0.7669, 0.5939, 0.6885], ["O", 0.8789, 0.7161, 0.8562], ["La", 0.6579, 0.5697, 0.9351], ["O", 0.7659, 0.9016, 0.8624], ["O", 0.6035, 0.9379, 0.9109], ["O", 0.8263, 0.1746, 0.6385], ["La", 0.6369, 0.6695, 0.8615], ["O", 0.2301, 0.7605, 0.8523], ["Ta", 0.5149, 0.2561, 0.8753], ["O", 0.0025, 0.4223, 0.8483], ["La", 0.9221, 0.77, 0.8062], ["O", 0.1121, 0.8658, 0.9036], ["O", 0.4801, 0.9435, 0.9601], ["La", 0.6513, 0.9516, 0.6743], ["O", 0.7381, 0.1084, 0.8125], ["La", 0.0173, 0.6356, 0.8767], ["Ta", 0.0547, 0.6113, 0.7627], ["O", 0.6462, 0.7412, 0.6914], ["O", 0.8356, 0.1863, 0.9605], ["La", 0.3918, 0.0819, 0.6685], ["O", 0.6818, 0.1735, 0.6876], ["O", 0.5925, 0.2143, 0.9073], ["O", 0.662, 0.3251, 0.6402], ["O", 0.3349, 0.1692, 0.8959], ["La", 0.2965, 0.2972, 0.9296], ["Ta", 0.3169, 0.8315, 0.7282], ["La", 0.6726, 0.0532, 0.8623], ["O", 0.2932, 0.7237, 0.9203], ["La", 0.0133, 0.6655, 0.6735], ["O", 0.5682, 0.4416, 0.8857], ["Ta", 0.5236, 0.2709, 0.7548], ["Ta", 0.6844, 0.6573, 0.6591], ["O", 0.9122, 0.6599, 0.7599], ["O", 0.9071, 0.4212, 0.6916], ["O", 0.9807, 0.4208, 0.7657], ["O", 0.4375, 0.0121, 0.8737], ["O", 0.1141, 0.6637, 0.7227], ["O", 0.6821, 0.3819, 0.9609]]}, "structure_after_r2scan": {"lattice_angstrom": [[9.567, 5.524, 0.0], [-9.567, 5.524, 0.0], [0.0, 0.0, 46.725]], "sites_fractional": [["Ga", 0.9957, 0.4973, 0.6004], ["Ga", 0.1703, 0.8362, 0.6037], ["Ga", 0.0012, 0.0007, 0.6005], ["Ga", 0.164, 0.3324, 0.6005], ["Ga", 0.3331, 0.667, 0.5941], ["Ga", 0.3322, 0.1661, 0.5999], ["Ga", 0.5033, 0.4985, 0.6009], ["Ga", 0.67, 0.8316, 0.5998], ["Ga", 0.5014, 0.0002, 0.603], ["Ga", 0.6651, 0.3335, 0.6002], ["Ga", 0.8383, 0.6708, 0.5988], ["Ga", 0.833, 0.167, 0.5989], ["N", 0.1647, 0.6651, 0.5873], ["N", 0.3354, 0.9981, 0.5873], ["N", 0.1655, 0.1681, 0.5862], ["N", 0.3351, 0.4992, 0.5877], ["N", 0.5022, 0.8335, 0.5872], ["N", 0.5006, 0.3341, 0.5864], ["N", 0.6674, 0.6653, 0.5859], ["N", 0.8334, 1.0, 0.5865], ["N", 0.6654, 0.1663, 0.5867], ["N", 0.8317, 0.5006, 0.5862], ["N", 0.0061, 0.8375, 0.5868], ["N", 0.0, 0.3345, 0.586], ["Ga", 0.1644, 0.6669, 0.5448], ["Ga", 0.3336, 0.9993, 0.5458], ["Ga", 0.1664, 0.1665, 0.545], ["Ga", 0.3336, 0.4981, 0.5447], ["Ga", 0.5021, 0.8358, 0.5447], ["Ga", 0.5003, 0.3332, 0.545], ["Ga", 0.6668, 0.6663, 0.5447], ["Ga", 0.834, 0.0003, 0.5449], ["Ga", 0.6659, 0.1665, 0.5452], ["Ga", 0.8325, 0.4997, 0.5448], ["Ga", 0.0017, 0.8346, 0.5453], ["Ga", 1.0, 0.3336, 0.5448], ["N", 0.0, 0.5, 0.5312], ["N", 0.1667, 0.8333, 0.5312], ["N", 0.0, 0.0, 0.5312], ["N", 0.1667, 0.3333, 0.5312], ["N", 0.3333, 0.6667, 0.5312], ["N", 0.3333, 0.1667, 0.5312], ["N", 0.5, 0.5, 0.5312], ["N", 0.6667, 0.8333, 0.5312], ["N", 0.5, 0.0, 0.5312], ["N", 0.6667, 0.3333, 0.5312], ["N", 0.8333, 0.6667, 0.5312], ["N", 0.8333, 0.1667, 0.5312], ["Ga", 0.0, 0.5, 0.4893], ["Ga", 0.1667, 0.8333, 0.4893], ["Ga", 0.0, 0.0, 0.4893], ["Ga", 0.1667, 0.3333, 0.4893], ["Ga", 0.3333, 0.6667, 0.4893], ["Ga", 0.3333, 0.1667, 0.4893], ["Ga", 0.5, 0.5, 0.4893], ["Ga", 0.6667, 0.8333, 0.4893], ["Ga", 0.5, 0.0, 0.4893], ["Ga", 0.6667, 0.3333, 0.4893], ["Ga", 0.8333, 0.6667, 0.4893], ["Ga", 0.8333, 0.1667, 0.4893], ["N", 0.1667, 0.6667, 0.4756], ["N", 0.3333, 1.0, 0.4756], ["N", 0.1667, 0.1667, 0.4756], ["N", 0.3333, 0.5, 0.4756], ["N", 0.5, 0.8333, 0.4756], ["N", 0.5, 0.3333, 0.4756], ["N", 0.6667, 0.6667, 0.4756], ["N", 0.8333, 1.0, 0.4756], ["N", 0.6667, 0.1667, 0.4756], ["N", 0.8333, 0.5, 0.4756], ["N", 0.0, 0.8333, 0.4756], ["N", 1.0, 0.3333, 0.4756], ["Ga", 0.1667, 0.6667, 0.4337], ["Ga", 0.3333, 1.0, 0.4337], ["Ga", 0.1667, 0.1667, 0.4337], ["Ga", 0.3333, 0.5, 0.4337], ["Ga", 0.5, 0.8333, 0.4337], ["Ga", 0.5, 0.3333, 0.4337], ["Ga", 0.6667, 0.6667, 0.4337], ["Ga", 0.8333, 1.0, 0.4337], ["Ga", 0.6667, 0.1667, 0.4337], ["Ga", 0.8333, 0.5, 0.4337], ["Ga", 0.0, 0.8333, 0.4337], ["Ga", 1.0, 0.3333, 0.4337], ["N", 0.0, 0.5, 0.42], ["N", 0.1667, 0.8333, 0.42], ["N", 0.0, 0.0, 0.42], ["N", 0.1667, 0.3333, 0.42], ["N", 0.3333, 0.6667, 0.42], ["N", 0.3333, 0.1667, 0.42], ["N", 0.5, 0.5, 0.42], ["N", 0.6667, 0.8333, 0.42], ["N", 0.5, 0.0, 0.42], ["N", 0.6667, 0.3333, 0.42], ["N", 0.8333, 0.6667, 0.42], ["N", 0.8333, 0.1667, 0.42], ["Ga", 0.0, 0.5, 0.3781], ["Ga", 0.1667, 0.8333, 0.3781], ["Ga", 0.0, 0.0, 0.3781], ["Ga", 0.1667, 0.3333, 0.3781], ["Ga", 0.3333, 0.6667, 0.3781], ["Ga", 0.3333, 0.1667, 0.3781], ["Ga", 0.5, 0.5, 0.3781], ["Ga", 0.6667, 0.8333, 0.3781], ["Ga", 0.5, 0.0, 0.3781], ["Ga", 0.6667, 0.3333, 0.3781], ["Ga", 0.8333, 0.6667, 0.3781], ["Ga", 0.8333, 0.1667, 0.3781], ["N", 0.1667, 0.6667, 0.3644], ["N", 0.3333, 1.0, 0.3644], ["N", 0.1667, 0.1667, 0.3644], ["N", 0.3333, 0.5, 0.3644], ["N", 0.5, 0.8333, 0.3644], ["N", 0.5, 0.3333, 0.3644], ["N", 0.6667, 0.6667, 0.3644], ["N", 0.8333, 1.0, 0.3644], ["N", 0.6667, 0.1667, 0.3644], ["N", 0.8333, 0.5, 0.3644], ["N", 0.0, 0.8333, 0.3644], ["N", 1.0, 0.3333, 0.3644], ["H", 0.3333, 1.0, 0.3426], ["H", 0.1667, 0.1667, 0.3426], ["H", 0.3333, 0.5, 0.3426], ["H", 0.5, 0.8333, 0.3426], ["H", 0.6667, 0.6667, 0.3426], ["H", 0.6667, 0.1667, 0.3426], ["H", 0.8333, 0.5, 0.3426], ["H", 0.0, 0.8333, 0.3426], ["H", 1.0, 0.3333, 0.3426], ["Ga", 0.0, 0.504, 0.0031], ["Ga", 0.167, 0.8348, 0.0], ["Ga", 0.0019, 0.998, 0.9979], ["Ga", 0.1652, 0.3401, 0.9997], ["Ga", 0.3382, 0.6677, 0.0042], ["Ga", 0.3347, 0.1649, 0.9981], ["Ga", 0.4924, 0.493, 0.0001], ["Ga", 0.6646, 0.8299, 0.9998], ["Ga", 0.4976, 0.9937, 0.9986], ["Ga", 0.6645, 0.3377, 0.9988], ["Ga", 0.8339, 0.6682, 0.0038], ["Ga", 0.8308, 0.1692, 0.9994], ["N", 0.1697, 0.6702, 0.0146], ["N", 0.3339, 0.9995, 0.0132], ["N", 0.1662, 0.17, 0.0113], ["N", 0.3308, 0.4971, 0.0154], ["N", 0.504, 0.8345, 0.0151], ["N", 0.4969, 0.3299, 0.014], ["N", 0.6613, 0.6626, 0.0139], ["N", 0.8341, 0.0, 0.0118], ["N", 0.6625, 0.1667, 0.0124], ["N", 0.8331, 0.5004, 0.015], ["N", 0.0029, 0.837, 0.0149], ["N", 0.9981, 0.3345, 0.014], ["Ga", 0.1671, 0.6681, 0.0562], ["Ga", 0.3339, 0.0004, 0.0549], ["Ga", 0.1669, 0.1671, 0.0543], ["Ga", 0.3331, 0.4987, 0.0563], ["Ga", 0.5015, 0.8348, 0.0562], ["Ga", 0.4995, 0.3324, 0.0552], ["Ga", 0.6648, 0.666, 0.0556], ["Ga", 0.8338, 0.9999, 0.0545], ["Ga", 0.6655, 0.1667, 0.0545], ["Ga", 0.8325, 0.4992, 0.0563], ["Ga", 0.0013, 0.8349, 0.056], ["Ga", 1.0, 0.3329, 0.0557], ["N", 0.0, 0.5, 0.0693], ["N", 0.1667, 0.8333, 0.0693], ["N", 0.0, 0.0, 0.0693], ["N", 0.1667, 0.3333, 0.0693], ["N", 0.3333, 0.6667, 0.0693], ["N", 0.3333, 0.1667, 0.0693], ["N", 0.5, 0.5, 0.0693], ["N", 0.6667, 0.8333, 0.0693], ["N", 0.5, 0.0, 0.0693], ["N", 0.6667, 0.3333, 0.0693], ["N", 0.8333, 0.6667, 0.0693], ["N", 0.8333, 0.1667, 0.0693], ["Ga", 0.0, 0.5, 0.1112], ["Ga", 0.1667, 0.8333, 0.1112], ["Ga", 0.0, 0.0, 0.1112], ["Ga", 0.1667, 0.3333, 0.1112], ["Ga", 0.3333, 0.6667, 0.1112], ["Ga", 0.3333, 0.1667, 0.1112], ["Ga", 0.5, 0.5, 0.1112], ["Ga", 0.6667, 0.8333, 0.1112], ["Ga", 0.5, 0.0, 0.1112], ["Ga", 0.6667, 0.3333, 0.1112], ["Ga", 0.8333, 0.6667, 0.1112], ["Ga", 0.8333, 0.1667, 0.1112], ["N", 0.1667, 0.6667, 0.1249], ["N", 0.3333, 1.0, 0.1249], ["N", 0.1667, 0.1667, 0.1249], ["N", 0.3333, 0.5, 0.1249], ["N", 0.5, 0.8333, 0.1249], ["N", 0.5, 0.3333, 0.1249], ["N", 0.6667, 0.6667, 0.1249], ["N", 0.8333, 1.0, 0.1249], ["N", 0.6667, 0.1667, 0.1249], ["N", 0.8333, 0.5, 0.1249], ["N", 0.0, 0.8333, 0.1249], ["N", 1.0, 0.3333, 0.1249], ["Ga", 0.1667, 0.6667, 0.1668], ["Ga", 0.3333, 1.0, 0.1668], ["Ga", 0.1667, 0.1667, 0.1668], ["Ga", 0.3333, 0.5, 0.1668], ["Ga", 0.5, 0.8333, 0.1668], ["Ga", 0.5, 0.3333, 0.1668], ["Ga", 0.6667, 0.6667, 0.1668], ["Ga", 0.8333, 1.0, 0.1668], ["Ga", 0.6667, 0.1667, 0.1668], ["Ga", 0.8333, 0.5, 0.1668], ["Ga", 0.0, 0.8333, 0.1668], ["Ga", 1.0, 0.3333, 0.1668], ["N", 0.0, 0.5, 0.1805], ["N", 0.1667, 0.8333, 0.1805], ["N", 0.0, 0.0, 0.1805], ["N", 0.1667, 0.3333, 0.1805], ["N", 0.3333, 0.6667, 0.1805], ["N", 0.3333, 0.1667, 0.1805], ["N", 0.5, 0.5, 0.1805], ["N", 0.6667, 0.8333, 0.1805], ["N", 0.5, 0.0, 0.1805], ["N", 0.6667, 0.3333, 0.1805], ["N", 0.8333, 0.6667, 0.1805], ["N", 0.8333, 0.1667, 0.1805], ["Ga", 0.0, 0.5, 0.2223], ["Ga", 0.1667, 0.8333, 0.2223], ["Ga", 0.0, 0.0, 0.2223], ["Ga", 0.1667, 0.3333, 0.2223], ["Ga", 0.3333, 0.6667, 0.2223], ["Ga", 0.3333, 0.1667, 0.2223], ["Ga", 0.5, 0.5, 0.2223], ["Ga", 0.6667, 0.8333, 0.2223], ["Ga", 0.5, 0.0, 0.2223], ["Ga", 0.6667, 0.3333, 0.2223], ["Ga", 0.8333, 0.6667, 0.2223], ["Ga", 0.8333, 0.1667, 0.2223], ["N", 0.1667, 0.6667, 0.236], ["N", 0.3333, 1.0, 0.236], ["N", 0.1667, 0.1667, 0.236], ["N", 0.3333, 0.5, 0.236], ["N", 0.5, 0.8333, 0.236], ["N", 0.5, 0.3333, 0.236], ["N", 0.6667, 0.6667, 0.236], ["N", 0.8333, 1.0, 0.236], ["N", 0.6667, 0.1667, 0.236], ["N", 0.8333, 0.5, 0.236], ["N", 0.0, 0.8333, 0.236], ["N", 1.0, 0.3333, 0.236], ["H", 0.3333, 1.0, 0.2579], ["H", 0.1667, 0.1667, 0.2579], ["H", 0.3333, 0.5, 0.2579], ["H", 0.5, 0.8333, 0.2579], ["H", 0.6667, 0.6667, 0.2579], ["H", 0.6667, 0.1667, 0.2579], ["H", 0.8333, 0.5, 0.2579], ["H", 0.0, 0.8333, 0.2579], ["H", 1.0, 0.3333, 0.2579], ["O", 0.0768, 0.4568, 0.9083], ["O", 0.7345, 0.0202, 0.7458], ["O", 0.8439, 0.6923, 0.9653], ["O", 0.0555, 0.6461, 0.8039], ["O", 0.3805, 0.1724, 0.84], ["O", 0.4459, 0.0296, 0.75], ["O", 0.149, 0.833, 0.9605], ["Ta", 0.8861, 0.9942, 0.7593], ["La", 0.5684, 0.91, 0.7835], ["O", 0.5393, 0.6784, 0.7602], ["Ta", 0.0536, 0.3098, 0.8736], ["Ta", 0.3126, 0.9576, 0.842], ["La", 0.2389, 0.5831, 0.826], ["O", 0.851, 0.8253, 0.9145], ["O", 0.1323, 0.9461, 0.834], ["O", 0.3197, 0.4309, 0.7992], ["O", 0.1925, 0.1838, 0.687], ["O", 0.7744, 0.8679, 0.7886], ["O", 0.846, 0.6928, 0.638], ["O", 0.1705, 0.8159, 0.642], ["O", 0.2755, 0.7499, 0.7657], ["La", 0.7132, 0.6504, 0.7311], ["O", 0.4877, 0.6916, 0.8183], ["Ta", 0.509, 0.56, 0.7907], ["O", 0.3487, 0.6514, 0.965], ["O", 0.8547, 0.2112, 0.8907], ["O", 0.9948, 0.0172, 0.6398], ["Ta", 0.9894, 0.8044, 0.9376], ["La", 0.8624, 0.2607, 0.7295], ["O", 0.4597, 0.2485, 0.7167], ["La", 0.1811, 0.1067, 0.7318], ["O", 0.5146, 0.6602, 0.9111], ["O", 0.2409, 0.954, 0.7081], ["O", 0.647, 0.8176, 0.9597], ["O", 0.4373, 0.8544, 0.7033], ["O", 0.5281, 0.5143, 0.6404], ["O", 0.3305, 0.15, 0.9588], ["La", 0.3592, 0.9992, 0.9256], ["O", 0.5149, 0.9923, 0.6417], ["La", 0.9954, 0.9668, 0.8731], ["La", 0.8129, 0.3437, 0.9297], ["O", 0.3287, 0.1707, 0.6378], ["O", 0.5557, 0.441, 0.7639], ["O", 0.2411, 0.4424, 0.864], ["O", 0.6926, 0.2802, 0.763], ["O", 0.4205, 0.9487, 0.8142], ["O", 0.0491, 0.0016, 0.7808], ["O", 0.6609, 0.5852, 0.8139], ["Ta", 0.8091, 0.3113, 0.6601], ["O", 0.6771, 0.8146, 0.6389], ["O", 0.0715, 0.1873, 0.9029], ["La", 0.2091, 0.187, 0.8121], ["O", 0.4669, 0.4678, 0.9614], ["O", 0.9188, 0.1512, 0.6887], ["O", 0.3378, 0.1816, 0.7724], ["La", 0.8388, 0.0277, 0.9296], ["O", 0.0018, 0.9793, 0.9579], ["La", 0.8076, 0.3342, 0.8096], ["Ta", 0.0583, 0.1748, 0.6626], ["O", 0.9604, 0.4813, 0.639], ["O", 0.0186, 0.1855, 0.7503], ["O", 0.9065, 0.6103, 0.919], ["O", 0.9065, 0.8958, 0.7296], ["Ta", 0.1731, 0.5483, 0.9423], ["O", 0.0323, 0.1762, 0.8456], ["O", 0.1458, 0.3344, 0.6396], ["Ta", 0.4908, 0.7865, 0.9343], ["O", 0.1661, 0.3833, 0.9593], ["O", 0.6634, 0.2836, 0.8492], ["O", 0.0231, 0.5292, 0.963], ["O", 0.7641, 0.5903, 0.6878], ["O", 0.8758, 0.7211, 0.8556], ["La", 0.6574, 0.5714, 0.9338], ["O", 0.7616, 0.9077, 0.8652], ["O", 0.5952, 0.9435, 0.9115], ["O", 0.8392, 0.1796, 0.6387], ["La", 0.6331, 0.6742, 0.8602], ["O", 0.2304, 0.7632, 0.8536], ["Ta", 0.5122, 0.2603, 0.8747], ["O", 0.9999, 0.4256, 0.8481], ["La", 0.9211, 0.7728, 0.8055], ["O", 0.112, 0.8706, 0.9037], ["O", 0.4754, 0.9434, 0.9607], ["La", 0.653, 0.9521, 0.6761], ["O", 0.7299, 0.1094, 0.812], ["La", 0.0127, 0.6366, 0.8755], ["Ta", 0.0646, 0.6268, 0.7628], ["O", 0.6383, 0.7339, 0.6917], ["O", 0.8353, 0.1859, 0.9603], ["La", 0.4185, 0.1082, 0.6703], ["O", 0.6788, 0.1786, 0.6875], ["O", 0.5955, 0.2225, 0.9062], ["O", 0.6671, 0.3245, 0.6403], ["O", 0.3348, 0.1745, 0.8963], ["La", 0.2889, 0.2912, 0.9304], ["Ta", 0.3191, 0.8622, 0.729], ["La", 0.6688, 0.0594, 0.8624], ["O", 0.2932, 0.7251, 0.9205], ["La", 0.0154, 0.6694, 0.6736], ["O", 0.5668, 0.447, 0.8844], ["Ta", 0.51, 0.2455, 0.7536], ["Ta", 0.6809, 0.6562, 0.6592], ["O", 0.911, 0.6584, 0.7595], ["O", 0.9123, 0.4241, 0.692], ["O", 0.9985, 0.4381, 0.765], ["O", 0.4349, 0.0185, 0.8736], ["O", 0.1248, 0.6906, 0.7225], ["O", 0.6821, 0.3818, 0.961]]}, "definitions": "The barrier for holes is the channel's valence edge less the insulator's, and that for electrons is the insulator's conduction edge less the channel's. By our own rule, the glass's valence edge passes over one filled level for every 20 anions, which in oxides usually puts it 0.2 to 0.7 eV under the highest, and with nitrogen can put it further. Its conduction edge passes over up to as many empty levels that are spread over fewer than ten atoms.", "run_times": ["r²SCAN and HSE06 on the channel's crystal (4 atoms): 11 s on 16 vCPUs (Intel Xeon).", "melt, quench and vibrations of the glass with PET-MAD, 6 runs (93 atoms): 707 to 1,874 s each on 4 vCPUs (AMD EPYC, Intel Xeon).", "r²SCAN relaxation of the glass in the DFT code, 6 runs (93 atoms): 169 to 746 s each on 16 vCPUs (AMD EPYC, Intel Xeon).", "levels of the glass in the DFT code, once with HSE06 and twice with dielectric-dependent PBE0, 6 runs (93 atoms): 213 to 417 s each on 16 vCPUs (AMD EPYC, Intel Xeon).", "melt and quench of the insulator on the channel with PET-MAD, 10 runs (276 atoms): 1,162 to 3,783 s each on 16 vCPUs (AMD EPYC, Intel Xeon).", "r²SCAN relaxation of the stack in the DFT code, 10 runs (366 atoms): 455 to 1,833 s each on 16 vCPUs (AMD EPYC, Intel Xeon)."]}